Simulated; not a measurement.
{"formula": "Ni2FeSe6", "space_group": "C2/m", "property": "relaxed structure and formation energy", "method": {"name": "r²SCAN+rVV10", "program": "dft", "known_error": "On layered crystals in our tests, it missed measured formation enthalpies by 0.08 eV per atom and volumes by 1.9% on average. Its competing phases and elements may have used any of our builds. Put on one zero, their energies agreed within 0.13 meV per atom in nine of ten, but about one magnetic run in fifty ended in another state."}, "notes": ["The hull is built from a list of measured and predicted phases of these elements, in the same method. Most of those were relaxed by a learned potential and then loosely by DFT, which in a few left the potential's cell as it was.", "In our tests the cohesive energies of 22 transition metals missed by 0.4 eV per atom on average, and a compound carries its elements' errors in proportion.", "The states at the Fermi level are averaged over about 0.1 eV.", "A label such as Se1 counts that element's sites, in the structure's order.", "The formation energy is relative to ferromagnetic fcc Ni, ferromagnetic bcc Fe and trigonal Se.", "Our list of phases has no other structure of this formula, so none was compared.", "Without a U, r²SCAN+rVV10 can turn an insulating sulfide or selenide with moments into a metal, as r²SCAN did GaV₄S₈ in our tests, though most such metals had no gap in HSE06 either.", "r²SCAN+rVV10 can give a metal moments that are too large, or that the real one lacks, and can choose the wrong order."], "structure": {"cell": {"a": 18.451, "b": 3.508, "c": 5.119, "beta": 91.04}, "sites": [["Ni", "4i", 0.3333, 0.5, 1.003], ["Fe", "2b", 0, 0.5, 0], ["Se", "4i", -0.0547, 0, 0.2499], ["Se", "4i", 0.2783, 0, 0.2384], ["Se", "4i", 0.388, 0, 0.7625]], "relaxed_in": "r²SCAN+rVV10", "before_relaxation": {"source": "a calculated one from the Alexandria database", "space_group": "C2/m", "cell": {"a": 11.593, "b": 3.463, "c": 10.135, "beta": 115.05}, "sites": [["Ni", "4i", 0.333, 0, 0.6665], ["Fe", "2a", 0, 0, 0], ["Se", "4i", 0.0094, 0, 0.2401], ["Se", "4i", 0.322, 0, 0.4257], ["Se", "4i", 0.34, 0, 0.9072]]}}, "values": {"formation_energy_eV_per_atom": -0.304, "energy_above_hull_meV_per_atom": 40, "cohesive_energy_eV_per_atom": 3.74, "band_gap_eV": 0.0, "states_at_fermi_level_per_eV_per_atom": 0.28, "unenhanced_sommerfeld_coefficient_mJ_per_K2_per_mol_of_atoms": 0.66, "density_g_per_cm3": 6.49, "volume_Å3_per_atom": 18.4, "magnetic_order": "antiferromagnetic", "kind_of_order_is_decided_in_this_method": null, "net_moment_μB_per_formula_unit": 0.0, "dimensions_of_bonding": 2, "is_polar": false, "nearest_neighbours_Å": {"Ni–Se": 2.37, "Fe–Se": 2.38}, "neighbours": {"Ni": "6 Se (2 at 2.37, 3 at 2.38 and 1 at 2.40 Å) [NiSe₆ octahedron, angles 84 to 96°]", "Fe": "6 Se (2 at 2.38 and 4 at 2.40 Å) [FeSe₆ octahedron, angles 84 to 96°]", "Se1": "1 Ni at 2.40 Å and 2 Fe at 2.40 Å", "Se2": "3 Ni (2 at 2.37 and 1 at 2.38 Å)", "Se3": "1 Fe at 2.38 Å and 2 Ni at 2.38 Å"}, "shortest_distances_of_other_pairs_Å": {"Ni–Ni": 3.51, "Fe–Fe": 3.51, "Ni–Fe": 3.54}, "lowest_mixture_of_other_formulas": [{"formula": "NiSe2", "space_group": "Pa-3", "share_of_atoms": 0.667, "formation_energy_eV_per_atom": -0.346, "structure_is_from": "the Materials Project"}, {"formula": "FeSe2", "space_group": "Pnnm", "share_of_atoms": 0.333, "formation_energy_eV_per_atom": -0.341, "structure_is_from": "the Materials Project"}], "energy_above_that_mixture_meV_per_atom": 40}, "notes_on_the_results": {"notes": ["A learned potential took the first steps in at least one of the crystal's relaxations, and DFT finished the one that gave this structure. No distortion of lower symmetry was looked for, except any that an order of spins or orbitals brings, so the crystal may be unstable against one.", "Through its 6 Se, Ni shares edges with 4 Ni and 2 Fe. Through its 6 Se, Fe shares edges with 4 Ni and 2 Fe.", "The strongest bonds, judged by their lengths, form layers, and the shortest contact between those is Se–Se at 3.23 Å.", "Its electrons could fill whole bands, but these overlap the next by at least 0.71 eV."]}, "run_times": {"relaxation_and_ground_state": ["The learned potential PET-OMat, first guess at the structure, which DFT may not use (9 atoms): 13 s on 4 vCPUs (AMD EPYC).", "r²SCAN+rVV10 single point, 4 runs (9 atoms): from 8 s (200 k-points, light settings) to 20 s (60 k-points, spin-polarised) on 4 vCPUs (AMD EPYC), summing to 59 s.", "r²SCAN+rVV10 single point, 66 runs (spin-polarised): from 7 s (9 atoms, 180 k-points, light settings) to 2.6 min (36 atoms, 72 k-points, light settings) on 16 vCPUs (AMD EPYC), summing to 27 min.", "r²SCAN+rVV10 relaxation, 39 runs (spin-polarised): from 16 s (9 atoms, 120 k-points, 5 steps) to 4.9 min (18 atoms, 120 k-points, 8 steps) on 16 vCPUs (AMD EPYC), summing to 53 min.", "r²SCAN+rVV10 single point, 2 runs (9 atoms, spin-polarised, light settings): 38 s (240 k-points) and 41 s (200 k-points) on 16 vCPUs (AMD EPYC).", "r²SCAN+rVV10 single point, 12 runs (spin-polarised): from 49 s (18 atoms, 40 k-points) to 6.5 min (18 atoms, 120 k-points, light settings) on 4 vCPUs (Intel Xeon), summing to 28 min.", "r²SCAN+rVV10 single point, 4 runs (18 atoms, spin-polarised): from 2.9 min (768 k-points) to 7.7 min (288 k-points) on 16 vCPUs (Intel Xeon), summing to 21 min.", "r²SCAN+rVV10 relaxation, 7 runs (spin-polarised): from 95 s (18 atoms, 132 k-points, 5 steps) to 11 min (9 atoms, 256 k-points, 6 steps) on 16 vCPUs (Intel Xeon), summing to 32 min.", "r²SCAN+rVV10 single point with band energies (18 atoms, 288 k-points, bands at 391 k-points, spin-polarised): 2.6 min on 16 vCPUs (Intel Xeon).", "Together these used 38 vCPU-hours."]}}